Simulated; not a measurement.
{"formula": "Ag6Ge2O7", "space_group": "P2_1", "property": "effective masses", "method": {"name": "r²SCAN without spin–orbit coupling or phonons, as the bare bands' conductivity masses, averaged over each edge's carriers at 300 K", "program": "The DFT code and BoltzTraP2 26.3.1"}, "notes": ["A carrier's mass is the harmonic mean over directions.", "The distance to the next band is the least at one k-point, among the states within 0.1 eV of the edge.", "A density-of-states mass gives the effective density of states at 300 K, and can lie under the conductivity mass where a band isn't parabolic.", "Coordinates of k are in the reciprocal axes of the conventional cell.", "The remaining notes are on the crystal's structure and ground state.", "r²SCAN puts Cu's and Ag's filled d levels too high, so such a compound's gap is typically 0.8 to 1.5 eV too narrow, and can close."], "caution": "Some of these results are doubtful; see the notes after them.", "structure": {"cell": {"a": 5.397, "b": 10.104, "c": 15.996, "beta": 90.42}, "sites": [["Ag", "2a", 0.1911, -0.0048, 0.1735], ["Ag", "2a", 0.2026, 0.3278, 0.5734], ["Ag", "2a", 0.2284, 0.2889, 0.0844], ["Ag", "2a", 0.2202, 0.9861, 0.678], ["Ag", "2a", 0.2019, 0.7812, 0.8123], ["Ag", "2a", 0.1977, 0.7715, 0.5511], ["Ag", "2a", 0.2205, 0.4987, 0.4234], ["Ag", "2a", 0.2214, 0.5286, 0.7055], ["Ag", "2a", 0.2418, 0.7828, 0.3479], ["Ag", "2a", 0.2018, 0.7288, 0.0143], ["Ag", "2a", 0.2198, 0.5, 0.1958], ["Ag", "2a", 0.3215, 0.4793, 0.9241], ["Ge", "2a", 0.211, 0.2513, 0.7956], ["Ge", "2a", 0.2554, 0.0344, 0.9351], ["Ge", "2a", 0.2706, 0.0549, 0.4702], ["Ge", "2a", 0.2766, 0.2389, 0.3045], ["O", "2a", -0.0008, 0.1672, 0.7311], ["O", "2a", 0.053, 0.3425, 0.8742], ["O", "2a", 0.0503, 0.7288, 0.6895], ["O", "2a", 0.0545, 0.5501, 0.5427], ["O", "2a", 0.0692, 0.5388, 0.0683], ["O", "2a", 0.3652, 0.1193, 0.5662], ["O", "2a", 0.3778, 0.097, 0.028], ["O", "2a", 0.3569, 0.8695, 0.9236], ["O", "2a", 0.393, 0.1684, 0.2137], ["O", "2a", 0.3714, 0.4056, 0.3119], ["O", "2a", 0.3882, 0.8948, 0.4554], ["O", "2a", 0.3835, 0.1249, 0.8494], ["O", "2a", 0.4093, 0.1563, 0.3917], ["O", "2a", 0.4175, 0.3509, 0.7411]], "relaxed_in": "r²SCAN", "starting_structure": "a measured one from the Crystallography Open Database"}, "values": {"electron_mass_mₑ": 0.49, "electron_masses_by_direction_mₑ": {"at 19° from a": 0.67, "across that direction": 0.43}, "electron_density_of_states_mass_mₑ": 0.49, "effective_density_of_conduction_states_at_300_K_per_cm3": 8.5e+18, "conduction_bottom_at": "Γ", "distance_to_the_next_conduction_band_eV": 0.51, "hole_mass_mₑ": 7.8, "hole_masses_by_direction_mₑ": {"along b": 5.4, "at 2° from the normal to the bc plane": 6.1, "at 2° from c": 30}, "hole_density_of_states_mass_mₑ": 6.4, "effective_density_of_valence_states_at_300_K_per_cm3": 4.1e+20, "valence_top_at": "zone-boundary point k = (0.5, 0, −0.5)", "distance_to_the_next_valence_band_eV": 0.0}, "ground_state": {"method": "r²SCAN", "program": "dft", "energy_above_hull_meV_per_atom": 17, "magnetic_order": "none"}, "notes_on_the_results": {"notes": ["The gap of these bands, 0.28 eV, is well under HSE06's with spin–orbit coupling, 1.13, so their edges may be other states than the real ones, or have other shapes.", "The remaining notes are on the crystal's structure and ground state.", "The crystal's relaxation moved far from the starting structure."], "on_the_method": {"known_error": "We have no test on bands as narrow as its holes', whose masses depend strongly on the functional, and whose real carriers often hop as small polarons."}}, "run_times": {"this_property": ["r²SCAN single point with band energies, 9 runs (60 atoms, 30 k-points): from 38 s (bands at 1 k-point) to 8.4 min (bands at 160 k-points) on 16 vCPUs, summing to 50 min.", "BoltzTraP2, band interpolation and Boltzmann transport (60 atoms, 10 bands, 510 irreducible k-points): 8 s on 4 vCPUs (Intel Xeon).", "Together these used 13 vCPU-hours."]}}